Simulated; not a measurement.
{"formula": "Y3ZnGa2", "space_group": "P4/mmm", "property": "relaxed structure and formation energy", "method": {"name": "r²SCAN", "program": "dft", "known_error": "On alloys and other crystals with few anions or none in our tests, it missed measured formation enthalpies by 0.05 eV per atom and volumes by 1.5% on average. Its competing phases and elements may have used any of our builds. Put on one zero, their energies agreed within 0.13 meV per atom in nine of ten, but about one magnetic run in fifty ended in another state."}, "notes": ["A learned potential took the relaxation's first steps, and DFT finished it. No distortion of lower symmetry was looked for, except any that an order of spins or orbitals brings, so the crystal may be unstable against one.", "The hull is built from a list of measured and predicted phases of these elements, in the same method. Most of those were relaxed by a learned potential and then loosely by DFT, which in a few left the potential's cell as it was.", "In our tests the cohesive energies of 22 transition metals missed by 0.4 eV per atom on average, and a compound carries its elements' errors in proportion.", "The states at the Fermi level are averaged over about 0.1 eV.", "A label such as Y1 counts that element's sites, in the structure's order.", "The formation energy is relative to hcp Y (ferromagnetic in r²SCAN, unlike the real metal; the moments lower that metal by about 40 meV per Y atom), hcp Zn and α-Ga."], "caution": "Some of these results are doubtful; see the notes after them.", "values": {"formation_energy_eV_per_atom": -0.576, "energy_above_hull_meV_per_atom": 64, "cohesive_energy_eV_per_atom": 3.83, "band_gap_eV": 0.0, "states_at_fermi_level_per_eV_per_atom": 0.48, "unenhanced_sommerfeld_coefficient_mJ_per_K2_per_mol_of_atoms": 1.14, "density_g_per_cm3": 5.76, "volume_Å3_per_atom": 22.64, "magnetic_order": "none", "dimensions_of_bonding": 3, "is_polar": false, "nearest_neighbours_Å": {"Y–Ga": 3.07, "Y–Zn": 3.07}, "neighbours": {"Y1": "8 Ga at 3.12 Å and 6 Y (4 at 3.55 and 2 at 3.63 Å)", "Y2": "4 Zn at 3.07 Å, 4 Ga at 3.07 Å and 6 Y (1 at 3.54, 4 at 3.55 and 1 at 3.63 Å)", "Zn": "8 Y at 3.07 Å [cube]", "Ga": "8 Y (4 at 3.07 and 4 at 3.12 Å)"}, "shortest_distances_of_other_pairs_Å": {"Zn–Ga": 3.54, "Zn–Zn": 3.55, "Ga–Ga": 3.55}, "lowest_mixture_of_other_formulas": [{"formula": "Y3Ga2", "space_group": "I4/mcm", "share_of_atoms": 0.417, "formation_energy_eV_per_atom": -0.653, "structure_is_from": "the Materials Project"}, {"formula": "YGa", "space_group": "Cmcm", "share_of_atoms": 0.333, "formation_energy_eV_per_atom": -0.764, "structure_is_from": "the Materials Project"}, {"formula": "YZn2", "space_group": "Imma", "share_of_atoms": 0.25, "formation_energy_eV_per_atom": -0.453, "structure_is_by_analogy": true}], "energy_above_that_mixture_meV_per_atom": 64}, "structure": {"cell": {"a": 3.548, "c": 10.795}, "sites": [["Y", "1a", 0, 0, 0], ["Y", "2g", 0, 0, 0.3361], ["Zn", "1d", 0.5, 0.5, 0.5], ["Ga", "2h", 0.5, 0.5, 0.1717]], "relaxed_in": "r²SCAN", "before_relaxation": {"source": "a calculated one from the Alexandria database", "space_group": "P4/mmm", "cell": {"a": 3.569, "c": 10.792}, "sites": [["Y", "1a", 0, 0, 0], ["Y", "2g", 0, 0, 0.3362], ["Zn", "1d", 0.5, 0.5, 0.5], ["Ga", "2h", 0.5, 0.5, 0.1716]]}}, "notes_on_the_results": {"notes": ["Another structure of this formula, one from Alexandria in space group P-3m1, lies 9 meV per atom below the crystal. That structure has a formation energy of −0.585 eV per atom and 22.6 Å³ per atom, and is listed with 12 atoms in its primitive cell. On its own mesh of k-points, that structure's gap is zero in r²SCAN.", "No lower state came from starting with parallel or opposed spins."]}, "run_times": {"relaxation_and_ground_state": ["The learned potential PET-MAD, first guess at the structure, which DFT may not use (6 atoms): 12 s on 4 vCPUs (Intel Xeon).", "r²SCAN single point, 12 runs: from 4 s (6 atoms, 256 k-points, light settings) to 16 s (6 atoms, 256 k-points, spin-polarised, light settings) on 4 vCPUs, summing to 1.8 min.", "r²SCAN relaxation (6 atoms, 288 k-points, 5 steps): 11 s on 4 vCPUs (AMD EPYC).", "r²SCAN single point with band energies (6 atoms, 324 k-points, bands at 175 k-points): 7 s on 4 vCPUs (AMD EPYC).", "Together these used 9.0 vCPU-minutes."]}}